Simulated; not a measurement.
{"formula": "Nb6InBi", "space_group": "Pm-3", "property": "optical response and colour of a metal", "method": {"name": "r²SCAN", "program": "dft", "known_error": "In our tests on 21 metals, its reflectance near 633 nm missed the measured one by 4 percentage points in the median, but by 19 to 28 in copper, TiN and AuAl₂, and in an earlier test by 38 in VN."}, "notes": ["The spectrum is that of independent particles, without local fields or spin–orbit coupling. The free electrons' damping isn't calculated, but taken as 0.1 eV. The transitions between bands are smeared by 0.1 eV, and their lifetimes, which would smooth peaks and dips, are left out.", "A reflectance is a flat surface's at normal incidence, and the colour is that of its mirror reflection in daylight. They and ε are means over polarisations. The film is free-standing and has that mean ε, and the sunlight is AM1.5G. The sphere is far smaller than the wavelength, and a value for a range is a mean over photon energy.", "These are the figures of the magnetic order that is given, and can change much with that order. The plasma energy and colour can be far off if the moments are false.", "The lowest plasmon is taken as the first energy at which ε₁ rises through zero with an ε₂ under 2, or under 5 if that zero is sharp. The strongest peak of energy loss can lie far higher. Over 8 eV ε₁ often grazes zero, so the plasmon can be many eV wide, and another zero could have counted. Its energy hasn't been tested against measurement."], "caution": "The crystal's structure or ground state is in some doubt; see the notes after the results.", "values": {"unscreened_plasma_energy_of_free_electrons_eV": 3.27, "lowest_plasmon_eV": 19.15, "interband_onset_eV": null, "reflectance_percent": {"450 nm": 56, "550 nm": 54, "633 nm": 58, "650 nm": 59}, "permittivity_at_633_nm": {"ε1": -0.22, "ε2": 27}, "interband_ε2": {"0.5 eV": 86, "0.75 eV": 55, "1 eV": 33, "1.25 eV": 36, "1.5 eV": 35, "2 eV": 26, "3 eV": 21, "5 eV": 9.7}, "plasmonic_quality_−ε1/ε2_at_633_nm": 0.01, "colour_CIELAB": {"L*": 79, "a*": 2, "b*": -1, "C*": 3}, "sunlight_absorbed_by_an_opaque_piece_percent": 40, "daylight_through_a_10_nm_film_percent": 18, "absorption_of_a_small_sphere_in_water_um2_per_um3": {"400 to 700 nm": 11, "700 to 1350 nm": 4.0}, "mean_interband_ε2_from_800_to_2500_nm": 45}, "structure": {"cell": {"a": 5.335}, "sites": [["Nb", "6f", 0.2496, 0, 0.5], ["In", "1a", 0, 0, 0], ["Bi", "1b", 0.5, 0.5, 0.5]], "relaxed_in": "r²SCAN", "starting_structure": "a calculated one, made by putting other elements into a structure from the Materials Project or the Crystallography Open Database and relaxing it with the learned potential PET-OMat"}, "ground_state": {"method": "r²SCAN", "program": "dft", "energy_above_hull_meV_per_atom": 22, "magnetic_order": "ferromagnetic", "kind_of_order_is_decided_in_this_method": false}, "notes_on_the_results": {"notes": ["The mean ε₁ first rises through zero at 1.00 eV, but with an ε₂ of 34 that is too damped to count as a plasmon. The lowest zero that is sharp, or has little loss, is the plasmon at 19.15 eV.", "The mean ε₂ of the transitions between bands is already over 1 at 0.3 eV, the lowest energy that is looked at, so no onset is given. A clear window, in which it stays under 1 just above the plasmon, is looked for only where the plasmon lies under 5 eV.", "The absorption of a small sphere of it in water has no strong, clear peak between 0.5 and 5 eV, but rises to 55 μm² per μm³ by 5 eV. The sphere's plasmon needs ε₁ near −3.5 and a small ε₂.", "The remaining notes are on the crystal's structure and ground state.", "The magnetic order is undecided, since the lowest states are too close to rank with confidence. DFT often gives a metal weak moments that the real one lacks, so this one's may not be real."]}, "run_times": {"this_property": ["r²SCAN single point with independent-particle optics (8 atoms, 9×9×9 k-mesh, 129 bands, k·p interpolation between the k-points, spin-polarised): 91 s on 4 vCPUs (AMD EPYC)."]}}